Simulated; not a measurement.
{"title": "CH₃* + H* → CH₄(g), at two neighbouring top atoms (C–CH₃ and C–H) on otherwise H-covered diamond(111)", "sort": "recombinative desorption", "process": "epitaxy on diamond from the vapour, or its doping, pretreatment or contamination", "equation": "CH₃* + H* → CH₄(g)", "surface": "H-covered diamond(111): unreconstructed. Each dangling bond bears H, except at the reacting site. The site is two neighbouring top atoms (C and C), of which the first bears CH₃ and the second H. In the equation, * marks a group on the surface.", "series": [{"series": "recombinative desorption, as the crystal changes (reaction: CH₃* + H* → CH₄(g); face: (111); cover of the other sites: H; site: two neighbouring top atoms)", "what_changes": "the crystal", "here": "diamond, at two neighbouring top atoms (C–CH₃ and C–H)"}, {"series": "recombinative desorption, as the reaction changes (crystal: diamond; face: (111); cover of the other sites: H; site: two neighbouring top atoms)", "what_changes": "the reaction", "here": "CH₃* + H* → CH₄(g), at two neighbouring top atoms (C–CH₃ and C–H)"}, {"series": "recombinative desorption, as the face changes (reaction: CH₃* + H* → CH₄(g); crystal: diamond; cover of the other sites: H)", "what_changes": "the face", "here": "(111), at two neighbouring top atoms (C–CH₃ and C–H)"}], "method": {"slab": "The slab has 6 atomic layers, and was built at the bulk's r²SCAN+rVV10 lattice constants. Its lowest two layers are held, as is the underside's ending of H. The top's reconstruction and cover were chosen, and weren't tested against others. For this record DFT relaxed all but the 48 held atoms of the slab's 131 (C₉₇H₃₄), in a periodic cell of 10.06 by 10.06 Å at 120° (0.88 nm²) that is 22.5 Å high. Any DFT that went into making the slab beforehand, as for its lattice constants, was done in our DFT code, another plane-wave PAW code.", "dft": "Plane-wave PAW DFT in VASP 6.6.1, with a cutoff of 500 eV, a 2×2 mesh of k-points shifted from Γ by 0.5 and 0.5 of a step, Gaussian smearing of 0.02 eV and a dipole correction. Each gas is one molecule in a box, at the same cutoff. The PAW datasets are VASP's C_GW_new and H_GW, whose projectors are applied in real space on slabs. Structures were converged on r²SCAN+rVV10's own forces, to 0.03 eV/Å unless a doubt says otherwise, by our optimiser, in which a learned potential only chooses the next point. Each energy is then a single point from a fresh start, with its total moment held at a whole number. Where a closed shell on a slab had orbitals that polarise easily, or a narrow gap, a start with opposed moments was tried too, and a triplet if that won, if the gap was narrow or, in r²SCAN+rVV10, if one atom had filled and empty levels close together. A molecule with a small gap was tried at other total moments. Other methods began from r²SCAN+rVV10's moments, and on a slab kept an open shell's total. The lowest state is given, and that search can miss a lower one. The values in HSE06-D3(BJ), rev-vdW-DF2 and RPBE are such single points on r²SCAN+rVV10's structures, and not those methods' own minima or saddles. RPBE has no dispersion term, so can put a state that dispersion binds, as it does a large adsorbed molecule, far too high. Short launches in RPBE start each run, seed its spins, and print the charges of r²SCAN+rVV10's orbitals, which they then hold still. Their energies and forces, of which VASP can warn, aren't used.", "search": "Paths were searched with the potential PET-MAD (PET-MAD-S 1.6, learned from r²SCAN without spin), with D3(BJ) added. From 1 choice of reacting atoms it relaxed 95 poses with the bonds half made, tried to climb from 2 of them to saddles, and drove the bonds from 10 other starts, and found 9 paths, repeats included. One of the lowest paths was then tried in DFT. Each saddle has a negative curvature in DFT, and was followed down on both sides. A lower path, or another reaction altogether, may exist.", "zero_point_terms": "They are harmonic, from the vibrations of 12 atoms at and around the reacting bonds, with all the others held. Each is for r²SCAN+rVV10's own states, and needn't suit a method whose value is between others. DFT's are from central differences of 0.03 Å, which soften the turning of an X–H, so that a free H₂'s or HF's reads up to about 200i cm⁻¹. "}, "known_errors": ["This sort of step missed our check against measurements. Against 6 measured barriers to the desorption of H₂ from Si, Ge and diamond, and of HCl and HBr from Ge, with zero-point terms added and the lowest of our mechanisms for each, r²SCAN+rVV10 was off by 0.33 eV on average (15% of their mean size), and too high in 4. On the same structures the error was 0.34 eV (15%) in HSE06-D3(BJ), 0.43 eV (19%) in rev-vdW-DF2, 0.49 eV (21%) in RPBE. Of 8 differences over 0.3 eV between those cases, r²SCAN+rVV10 had the right sign in 8, and was off by 0.63 eV (39%) on average. Most of the references rest on desorption peaks with an assumed prefactor, and are uncertain by about 15%. The largest misses, on diamond, are each for one mechanism. These checks, and any counts of repeated searches, are from calculations in our DFT code, another code. On our DFT code's structures for 81 cases, VASP's barriers and energies differed from that code's by a mean 0.016 eV in r²SCAN+rVV10 (1.4% of their mean size), by 0.009 eV or less in HSE06-D3(BJ) and RPBE (under 1%), and by 0.031 eV in rev-vdW-DF2 (3%). In the 38 quickest of 64 cases that were repeated whole, r²SCAN+rVV10's values differed by a median 0.013 eV (1%). But three of those searches ended with another path or site, and had values up to fourfold, or 1.5 eV, apart.", "In 94 random steps of this kind, a second search with two to four times the tries found a path more than 0.1 eV lower, or one with no barrier, in 6, where barriers averaged 1.0 eV. Six slower ones hadn't ended, and neither search can find a mechanism that wasn't among its routes.", "In our DFT code, a finer k-mesh moved barriers and reaction energies by under 0.01 eV on average (under 1%), and by 0.17 eV at most.", "Energies are electronic ones, extrapolated to no smearing, with no zero-point, thermal or entropy terms and no spin–orbit coupling. They hold for this slab and coverage, and the slab's size wasn't varied for this case."], "doubts": ["Some of these results are doubtful; see the notes after them."], "reacting_bonds": {"site_and_mechanism": "the two groups join and leave", "bonds_to_form": ["C128–H127"], "bonds_to_break": ["C6–C128", "C1–H127"]}, "outcome": "One saddle was found on the path.", "values": [{"quantity": "barrier", "definition": "The energy of the saddle less that of the surface before the step.", "eV": {"r²SCAN+rVV10": 3.61, "HSE06-D3(BJ)": 3.89, "rev-vdW-DF2": 3.74, "RPBE": 3.3}, "agreement": "The slab's 3 methods with dispersion span 0.28 eV, or 8% of r²SCAN+rVV10's value.", "zero_point_term_to_add_eV": {"r²SCAN+rVV10": -0.32}}, {"quantity": "reverse barrier", "definition": "The energy of the saddle less that of the path's end.", "eV": {"r²SCAN+rVV10": 0.62, "HSE06-D3(BJ)": 0.67, "rev-vdW-DF2": 0.52, "RPBE": 0.82}, "agreement": "The slab's 3 methods with dispersion span 0.15 eV, or 24% of r²SCAN+rVV10's value.", "zero_point_term_to_add_eV": {"r²SCAN+rVV10": -0.12}}, {"quantity": "reaction energy", "definition": "The energy of the products apart less that of the surface before the step. It's negative where the step releases energy. The surface after is the lowest of 2 relaxed forms.", "eV": {"r²SCAN+rVV10": 3.14, "HSE06-D3(BJ)": 3.37, "rev-vdW-DF2": 3.36, "RPBE": 2.44}, "agreement": "The slab's 3 methods with dispersion agree on the sign, and span 0.23 eV, or 7% of r²SCAN+rVV10's value. RPBE, without dispersion, has the same sign as r²SCAN+rVV10.", "zero_point_term_to_add_eV": {"r²SCAN+rVV10": -0.22}}, {"quantity": "reaction energy before anything leaves", "definition": "The energy of the path's end less that of the surface before the step.", "eV": {"r²SCAN+rVV10": 3.0, "HSE06-D3(BJ)": 3.22, "rev-vdW-DF2": 3.22, "RPBE": 2.48}, "agreement": "The slab's 3 methods with dispersion agree on the sign, and span 0.22 eV, or 7% of r²SCAN+rVV10's value. RPBE, without dispersion, has the same sign as r²SCAN+rVV10.", "zero_point_term_to_add_eV": {"r²SCAN+rVV10": -0.2}}, {"quantity": "desorption energy of what leaves", "definition": "The energy of the products apart less that of the path's end. It includes the surface's relaxation afterwards, and no barrier to it was searched for.", "eV": {"r²SCAN+rVV10": 0.14, "HSE06-D3(BJ)": 0.15, "rev-vdW-DF2": 0.14, "RPBE": -0.04}, "agreement": "The slab's 3 methods with dispersion agree on the sign, and span 0.01 eV, or 7% of r²SCAN+rVV10's value. RPBE, without dispersion, has the opposite sign to r²SCAN+rVV10.", "zero_point_term_to_add_eV": {"r²SCAN+rVV10": -0.02}}], "rate_constants": {"about": "log₁₀ of rates in s⁻¹ over one saddle at one site, by harmonic transition-state theory. Each takes its method's energies, and r²SCAN+rVV10's quantum vibrations of the atoms that the zero-point terms cover, with those under 50 cm⁻¹ raised to that. The spread is that of the methods with dispersion. It isn't the whole error, since tunnelling, other paths, anharmonic motion and the other atoms' entropy are left out. None is given where a barrier is too low for the theory, or from a molecule that the method binds by under 3kT. They haven't been checked against measurements, and aren't rates of growth or etching.", "tables": [{"of": "From the surface before the step over the saddle.", "rates": [{"celsius": 700, "log10_per_second": {"r²SCAN+rVV10": -1.9, "HSE06-D3(BJ)": -3.3, "rev-vdW-DF2": -2.6, "RPBE": -0.3}, "spread_in_decades": 1.4}, {"celsius": 900, "log10_per_second": {"r²SCAN+rVV10": 1.1, "HSE06-D3(BJ)": 0.0, "rev-vdW-DF2": 0.6, "RPBE": 2.5}, "spread_in_decades": 1.1}, {"celsius": 1100, "log10_per_second": {"r²SCAN+rVV10": 3.3, "HSE06-D3(BJ)": 2.3, "rev-vdW-DF2": 2.9, "RPBE": 4.5}, "spread_in_decades": 1.0}]}]}, "notes": ["HSE06-D3(BJ)'s exact exchange is on VASP's coarser grid (PRECFOCK = Fast). "], "states": {"about": "All of these are r²SCAN+rVV10's, unless a key names another method. An atom's number is its place in the cell, and a bonded neighbour is any atom within about 1.3 times the sum of the covalent radii, which at a saddle can be a mere contact. Energies count from the surface before the step, with any arriving gas far away. An imaginary wavenumber is from DFT's curvature along a direction that the optimiser's model gave, so its size is roughly a lower limit. Stiff vibrations are the harmonic ones above 1300 cm⁻¹, of the atoms around the reacting bonds alone. An atom's moment is that within its Voronoi cell. A slab's gap and edges are those of the whole thin slab at its k-points, surface states and underside included, so they aren't the material's own. Those points omit Γ, so they can overstate even the slab's gap, and serve only to compare states. Where a molecule has no bound empty level, its LUMO is a state of its box. The dipole is the whole cell's, and is positive where its positive end is on top. Bader's charges are from VASP's smooth valence density, in basins that critic2 found, and in tests lay up to 0.23 e from those of our DFT code (about 6% of Si's, and 10% of H's). ", "in_order": [{"state": "the surface before the step", "is": "a minimum", "energy_eV": 0.0, "lengths_Å": {"C128–H127": 2.62, "C6–C128": 1.55, "C1–H127": 1.1}, "bonded_neighbours_Å": {"C1": "H127 1.10, C29 1.53, C18 1.53, C17 1.53", "C6": "C128 1.55, C23 1.55, C22 1.55, C18 1.55", "H127": "C1 1.10", "C128": "H131 1.09, H130 1.09, H129 1.09, C6 1.55"}, "bader_charges_e": {"C1": -0.01, "C6": 0.03, "H127": -0.01, "C128": 0.11}, "gap_eV": {"r²SCAN+rVV10": 3.36, "HSE06-D3(BJ)": 3.72}, "band_edges_from_the_vacuum_eV": {"r²SCAN+rVV10": {"highest_filled": -3.93, "lowest_empty": -0.57}, "HSE06-D3(BJ)": {"highest_filled": -4.36, "lowest_empty": -0.65}}, "dipole_e_Å": -0.03}, {"state": "the path's start", "is": "a minimum", "energy_eV": 0.0, "lengths_Å": {"C128–H127": 2.62, "C6–C128": 1.55, "C1–H127": 1.1}}, {"state": "the saddle", "is": "a saddle", "energy_eV": 3.61, "lengths_Å": {"C128–H127": 1.43, "C6–C128": 3.64, "C1–H127": 1.3}, "angles_deg": {"C6–C128–H127": 46, "C1–H127–C128": 175}, "imaginary_wavenumber_per_cm": 1403, "stiff_vibrations_per_cm": [1359, 1363, 1419, 1422, 3054, 3191, 3196], "bonded_neighbours_Å": {"C1": "H127 1.30, C18 1.52, C29 1.52, C17 1.52", "C6": "C18 1.50, C23 1.50, C22 1.50", "H127": "C1 1.30", "C128": "H129 1.09, H130 1.09, H131 1.09"}, "bader_charges_e": {"C1": -0.09, "C6": -0.07, "H127": 0.13, "C128": -0.12}, "moments_muB": {"cell": 0.0, "C6": 0.7, "C128": -0.36, "C1": -0.3}, "gap_eV": {"r²SCAN+rVV10": 1.86, "HSE06-D3(BJ)": 2.6}, "dipole_e_Å": -0.21}, {"state": "the path's end", "is": "a minimum", "energy_eV": 3.0, "lengths_Å": {"C128–H127": 1.09, "C6–C128": 4.34, "C1–H127": 2.64}, "bonded_neighbours_Å": {"C1": "C17 1.50, C18 1.50, C29 1.50", "C6": "C22 1.50, C18 1.50, C23 1.50", "H127": "C128 1.09", "C128": "H129 1.09, H131 1.09, H130 1.09, H127 1.09"}, "bader_charges_e": {"C1": -0.07, "C6": -0.07, "H127": 0.04, "C128": 0.0}, "moments_muB": {"cell": 2.0, "C6": 0.73, "C1": 0.7}, "gap_eV": {"r²SCAN+rVV10": 2.07, "HSE06-D3(BJ)": 2.76}, "dipole_e_Å": -0.2}, {"state": "the surface after the step", "is": "a minimum", "stiff_vibrations_per_cm": [1304], "bonded_neighbours_Å": {"C1": "C17 1.50, C18 1.50, C29 1.50", "C6": "C22 1.50, C18 1.50, C23 1.50"}, "bader_charges_e": {"C1": -0.08, "C6": -0.08}, "moments_muB": {"cell": 2.0, "C1": 0.74, "C6": 0.74}, "gap_eV": {"r²SCAN+rVV10": 2.1, "HSE06-D3(BJ)": 2.77}, "band_edges_from_the_vacuum_eV": {"r²SCAN+rVV10": {"highest_filled": -4.0, "lowest_empty": -1.9}, "HSE06-D3(BJ)": {"highest_filled": -4.35, "lowest_empty": -1.58}}, "dipole_e_Å": -0.19}, {"state": "the leaving gas", "is": "a molecule of CH₄", "lengths_Å": {"C128–H127": 1.09}, "bonded_neighbours_Å": {"H127": "C128 1.09", "C128": "H127 1.09, H129 1.09, H130 1.09, H131 1.09"}, "bader_charges_e": {"H127": 0.0, "C128": -0.01}, "homo_lumo_gap_eV": {"r²SCAN+rVV10": 9.67, "HSE06-D3(BJ)": 10.15}}]}, "structures": {"about": "Positions in Å of the reacting groups and the atoms that hold them, with the vacuum along +z. The slab is periodic in its plane, so two bonded atoms may be printed a cell apart. The minima and saddles are r²SCAN+rVV10's.", "the path's start": "C1 1.25 0.72 11.68; C6 2.51 2.90 11.76; C17 0.00 1.45 11.19; C18 2.52 1.45 11.22; C22 1.26 3.63 11.22; C23 3.77 3.63 11.22; C29 1.26 -0.73 11.19; H127 1.23 0.68 12.78; C128 2.51 2.90 13.30; H129 2.48 3.91 13.72; H130 1.66 2.37 13.72; H131 3.41 2.43 13.72", "the saddle": "C1 1.26 0.72 11.65; C6 2.52 2.91 11.59; C17 0.00 1.45 11.20; C18 2.51 1.46 11.22; C22 1.26 3.63 11.21; C23 3.77 3.63 11.21; C29 1.26 -0.72 11.20; H127 1.27 0.76 12.96; C128 1.33 0.90 14.38; H129 1.88 1.83 14.53; H130 0.30 0.94 14.70; H131 1.86 0.01 14.71", "the path's end": "C1 1.26 0.72 11.59; C6 2.52 2.91 11.59; C17 0.00 1.45 11.21; C18 2.51 1.45 11.23; C22 1.26 3.63 11.21; C23 3.77 3.63 11.21; C29 1.26 -0.72 11.21; H127 1.31 0.90 14.22; C128 1.35 0.99 15.31; H129 1.91 1.88 15.59; H130 0.34 1.05 15.71; H131 1.85 0.11 15.72"}, "notes_on_the_results": {"doubts": ["The total spin changes between the saddle and the path's end. The crossing between the spin states wasn't calculated, and may lie higher or slow the step.", "The relaxation of the path's end ran out of steps, with a largest force of 0.07 eV/Å."]}, "run_times": ["relaxations with the learned potential PET-MAD and D3(BJ) (131 atoms): 38 s on 8 vCPUs (AMD EPYC).", "search for the step's paths with the learned potential PET-MAD and D3(BJ) (131 atoms): 1,552 s on 16 vCPUs (AMD EPYC).", "r²SCAN+rVV10 relaxation in VASP, with the learned potential PET-MAD choosing the steps, 5 runs (126 to 131 atoms): 311 to 5,941 s each on 32 vCPUs (AMD EPYC, Intel Xeon).", "r²SCAN+rVV10 single point in VASP, after a rough start in RPBE, 12 runs (126 to 131 atoms): 256 to 2,416 s each on 32 vCPUs (AMD EPYC, Intel Xeon).", "r²SCAN+rVV10 search for saddles and their ends in VASP, with the learned potential PET-MAD choosing the steps, 2 runs (131 atoms): 2,860 to 18,335 s each on 32 vCPUs (AMD EPYC).", "r²SCAN+rVV10 relaxation of a molecule in VASP, with the learned potential PET-MAD choosing the steps (5 atoms): 103 s on 8 vCPUs (AMD EPYC).", "r²SCAN+rVV10 single point of a molecule in VASP, after a rough start in RPBE (5 atoms): 75 s on 8 vCPUs (AMD EPYC).", "rev-vdW-DF2 single point of a molecule in VASP, after a rough start in RPBE (5 atoms): 31 s on 8 vCPUs (AMD EPYC).", "RPBE single point of a molecule in VASP, after a rough start in RPBE (5 atoms): 18 s on 8 vCPUs (AMD EPYC).", "HSE06-D3(BJ) single point of a molecule in VASP, after a rough start in RPBE (5 atoms): 27 s on 8 vCPUs (AMD EPYC).", "rev-vdW-DF2 single point in VASP, after a rough start in RPBE (131 atoms): 283 s on 16 vCPUs (AMD EPYC).", "RPBE single point in VASP, after a rough start in RPBE (131 atoms): 177 s on 16 vCPUs (Intel Xeon).", "HSE06-D3(BJ) single point in VASP, after a rough start in RPBE, 4 runs (126 to 131 atoms): 1,236 to 3,075 s each on 32 vCPUs (AMD EPYC, Intel Xeon).", "rev-vdW-DF2 single point in VASP, after a rough start in RPBE, 3 runs (126 to 131 atoms): 363 to 729 s each on 32 vCPUs (AMD EPYC).", "RPBE single point in VASP, after a rough start in RPBE, 3 runs (126 to 131 atoms): 211 to 335 s each on 32 vCPUs (AMD EPYC, Intel Xeon).", "r²SCAN+rVV10 force constants by finite differences in VASP, 4 runs (126 to 131 atoms): 5,808 to 13,643 s each on 32 vCPUs (AMD EPYC).", "r²SCAN+rVV10 force constants by finite differences in VASP (5 atoms): 599 s on 8 vCPUs (AMD EPYC)."]}